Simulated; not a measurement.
{"formula": "BaN2", "space_group": "I4/mmm", "property": "orbital make-up of the electronic states", "method": {"name": "r²SCAN, with Löwdin's projections of the states", "program": "our DFT code", "known_error": "In our tests on 61 crystals, our DFT code and VASP agreed within 0.05 eV on a centre and 1 point on a share nine times in ten, but another choice of orbitals often changes a share by 10 to 60% of itself, and typically moves a centre by 0.1 eV, or by 0.3 for an early metal's d and 0.7 for a metal's p."}, "notes": ["Our DFT code projects the states on free atoms' orbitals, made orthogonal by Löwdin's method, and our own script averages over energy, so counts and shares are approximate.", "A shell's centre is the mean energy of the middle 80% of its filled states, over all its element's atoms, and its marks are the means around their 10% and 90% points. Its count includes its share of the bonds, so a formally empty shell has one too.", "What a shell has below the lowest energy that is counted, as in the 2s bands of N, O and F, is left out, so its count can be short.", "Energies are from the Fermi level, and states are counted down to −12 eV, or −17 for Ba 5p. A shell may have gaps between its marks, so its centre is a mean and needn't be a level. Weight in a distant band can pull a mark far out, and the centre too.", "Densities of states are of both spins, and are converged to about 5%, except beside narrow peaks and in dips. Those at the Fermi level are averaged over about 0.1 eV, so beside a steep edge they take in its tail.", "The rest of the states lies in shells that aren't named, such as most elements' outer s, or in no orbital, as between the atoms. Most metals' empty p shells aren't projected on, so their neighbours' counts and shares take in part of that weight.", "The empty d shell of Ba is projected on for the shares, and not for the counts.", "The d shell of Ba is wide enough to take in part of the neighbours' states, so its weight at the Fermi level can be too high.", "These states are calculated without spin–orbit coupling, which would split Ba 5p.", "The remaining notes are on the crystal's structure and ground state.", "r²SCAN makes azides too stable beside N₂. So an azide can seem stable though the real one would release energy by giving off N₂."], "caution": "The crystal's structure or ground state is in some doubt; see the notes after the results.", "values": {"filled_shells": {"Ba 5p": {"electrons_per_atom": 5.9, "centre_eV": -13.75, "lower_mark_eV": -14.2, "upper_mark_eV": -11.8}, "N 2p": {"electrons_per_atom": 3.6, "centre_eV": -5.48, "lower_mark_eV": -8.2, "upper_mark_eV": -0.6}}, "states_at_the_fermi_level_per_eV_per_atom": 0.086, "mean_states_per_eV_per_atom_in_ranges_from_the_fermi_level": {"−1.5 to 0 eV": 0.39, "−0.3 to 0 eV": 0.34, "0 to 0.3 eV": 0.048, "0 to 1.5 eV": 0.43}, "shares_at_the_fermi_level_percent": {"N 2p": 86, "Ba 5d": 9, "the rest": 5}, "states_at_the_fermi_level_per_eV_per_atom_of_its_element": {"Ba 5d": 0.022, "N 2p": 0.11}}, "structure": {"cell": {"a": 4.103, "c": 6.65}, "sites": [["Ba", "2a", 0, 0, 0], ["N", "4e", 0, 0, 0.4065]], "relaxed_in": "r²SCAN", "starting_structure": "a calculated one from the Alexandria database"}, "ground_state": {"method": "r²SCAN", "program": "our DFT code", "energy_above_hull_meV_per_atom": 0, "magnetic_order": "antiferromagnetic"}, "notes_on_the_results": {"notes": ["Within 1.5 eV of the Fermi level the density of states, per eV and atom and averaged over about 0.1 eV, is highest (1.01) at +1.40 eV. Within 1.5 eV of the Fermi level it is lowest (0.044) at +0.10 eV.", "The remaining notes are on the crystal's structure and ground state.", "Only some starts reach its moments, and DFT often gives such a metal moments that the real one lacks, so this one's may not be real.", "The ground state's bands, in r²SCAN, touch or overlap only slightly, and that functional can close a real gap."]}, "run_times": {"this_property": ["Our DFT code, r²SCAN single point with density of states, 2 runs (6 atoms, 486 k-points, 2,560-point k-mesh for the density of states, spin-polarised): 12 to 17 s each on 16 vCPUs (Intel Xeon).", "Of these, the runs added for the analysis of the shells (methods run: r²SCAN) used 3.2 vCPU-minutes.", "Of these, the runs added for the analysis of the Fermi level (methods run: r²SCAN) used 4.5 vCPU-minutes.", "A calculation may also rest on runs that weren't added for it."]}}